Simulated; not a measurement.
{"formula": "RuOF2", "space_group": "P2_1", "property": "refractive index and optical absorption", "method": {"name": "r²SCAN by independent particles, moved to HSE06's gap, without excitons, local fields, phonons or spin–orbit coupling", "program": "dft", "known_error": "We have no test on magnets, and in our tests on 54 other crystals with direct gaps over 1.2 eV, it missed the refractive index measured below the gap by 3% on average."}, "notes": ["The onsets share the error of HSE06's gap. In our one test on a magnet of a 4d or 5d metal HSE06's gap was about 2 eV wider than the measured one, and in 44 magnetic insulators of 3d metals it missed by 0.7 eV on average.", "The remaining notes are on the crystal's structure and ground state.", "r²SCAN can choose the wrong magnetic order, or give one to a crystal that really has none."], "caution": "Some of these results are doubtful; see the notes after them.", "structure": {"cell": {"a": 4.796, "b": 7.172, "c": 5.422, "beta": 100.87}, "sites": [["Ru", "2a", -0.0001, 0, 0.1961], ["Ru", "2a", 0.4712, 0.2014, 0.5834], ["O", "2a", 0.2135, 0.301, 0.7497], ["O", "2a", 0.3249, 0.9401, 0.4465], ["F", "2a", 0.1871, 0.6145, 0.5414], ["F", "2a", 0.2045, 0.9442, 0.9467], ["F", "2a", 0.2363, 0.2438, 0.2438], ["F", "2a", 0.2998, 0.6133, 0.0879]], "relaxed_in": "r²SCAN", "starting_structure": "a calculated one from the Open Quantum Materials Database"}, "values": {"refractive_index_at_long_wavelengths": 2.9, "electronic_permittivity": 8.42, "refractive_index_at_589_nm": 3.83, "refractive_index_at_589_nm_by_polarisation": {"at 22° from c": 3.04, "at 11° from a": 4.11, "along b": 4.22}, "birefringence_at_long_wavelengths": 0.747, "birefringence_at_589_nm": 1.188, "abbe_number": null, "onset_of_direct_absorption_at_1_per_μm_eV": 1.75, "onset_above_band_gap_eV": 0.07, "onset_of_direct_absorption_at_10_per_μm_eV": 1.93, "direct_absorption_at_589_nm_per_μm": 12, "efficiency_of_an_ideal_solar_cell_0.5_μm_thick_by_direct_absorption_percent": 26.6}, "ground_state": {"method": "r²SCAN", "program": "dft", "energy_above_hull_meV_per_atom": 91, "magnetic_order": "antiferromagnetic"}, "notes_on_the_results": {"notes": ["Every transition is moved up by 1.41 eV, which makes the least direct gap 1.75 eV, as in HSE06. The band gap in HSE06 is 1.68 eV, and without phonons nothing is absorbed between the two.", "The transition across r²SCAN's least direct gap is weak: its Kane energy 2|p|²/m is 0.02 eV, as a mean over polarisations. No transition at that point up to 3.0 eV higher has a mean Kane energy of 1 eV.", "Some polarisation reaches 1 per μm at 1.75 eV, and at 1.86 eV all of them do, a spread of 0.12 eV. The first polarisation lies at 15° from a and the last along b, 90° apart.", "Up to 9 eV, the mean ε₂, smoothed by 0.1 eV, has a peak of 13 at 2.6 eV.", "Light of 589 nm lies above the direct gap, so the index there is the real part of a complex one, which we haven't tested and which can change fast with the wavelength. The mean index rises by 0.0950 from 656 to 486 nm, for an Abbe number of 29.8, which doesn't count, since the crystal absorbs at or near those wavelengths.", "Sunlight (AM1.5G) offers 23.2 mA/cm² above the band gap of 1.68 eV, of which a film 500 nm thick on a mirror, with no reflection at its front, absorbs 21.0 by direct transitions. With only the radiative loss of a perfect absorber with that gap, a film's efficiency would be 26.6%. That is as uncertain as the absorption near the edge.", "The shift exceeds the gap that it corrects, so the strength of the absorption near the edge is uncertain. Where that absorption is strong, the index is uncertain too, even at long wavelengths. In a magnet one shift for all transitions is crude, and those within an ion's own shell, which colour many such crystals, are missing.", "The remaining notes are on the crystal's structure and ground state.", "Another structure of this formula, one from OQMD in space group Immm, lies 70 meV per atom below the crystal.", "Without a U, the gap in r²SCAN of a compound with moments on an open d shell can be several times too narrow.", "The ground state leaves out spin–orbit coupling, which is strong on Ru, and can change or remove the moments, and with them the order and any gap."]}, "run_times": {"this_property": ["HSE06 single point with band energies (32 atoms, 24 k-points, bands at 7 k-points, spin-polarised): 3.6 min on 16 vCPUs (Intel Xeon).", "r²SCAN single point with independent-particle optics (32 atoms, 112 k-points, 56-point k-mesh for the optics, 269 bands, k·p interpolation between the k-points, spin-polarised): 3.7 min on 16 vCPUs (Intel Xeon).", "r²SCAN single point with independent-particle optics (32 atoms, 112 k-points, 1 k-point for the optics, 77 empty bands, spin-polarised): 2.5 min on 16 vCPUs (Intel Xeon).", "Together these used 2.6 vCPU-hours."]}}